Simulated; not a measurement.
{"formula": "V4O3F9", "space_group": "P1", "property": "electric field gradients and quadrupole couplings", "method": {"name": "r²SCAN+U (U = 1 eV on V)", "program": "dft", "known_error": "In our tests on 74 crystals, none a known magnet or with a U, 83 quadrupole couplings lay typically 10% from the measured ones, but small ones can be far off, and in four salts with nearly degenerate d orbitals Fe's Mössbauer splittings were mostly 1.6 to 3 times too large."}, "notes": ["The gradients are for atoms at rest. Vzz is the tensor's principal value of largest size. A coupling is the size of eQVzz/h, for the isotope's tabulated quadrupole moment Q (Stone, IAEA, INDC(NDS)-0833, 2021). A site's number counts its element's sites in the structure's order.", "The gradients are those of the magnetic state, whose order, uneven filling of the orbitals or slight distortion can give a site a gradient or an asymmetry that the structure's symmetry forbids. Where it makes a site's atoms differ, the largest is given. An NQR line leaves out the hyperfine field of that order, which would split it.", "The remaining notes are on the crystal's structure and ground state.", "In our tests on five chlorides and bromides, the gap in r²SCAN with a U was up to 1.5 eV too narrow. We have tested no fluoride, whose gap may be several eV too narrow.", "r²SCAN+U can choose the wrong magnetic order, or give one to a crystal that really has none."], "caution": "Some of these results are doubtful; see the notes after them.", "values": {"sites": {"V1": {"Vzz_1e21_V_per_m2": 2.49, "asymmetry": 0.62, "Vzz_axis": "towards a neighbouring O", "isotope": "51V", "quadrupole_coupling_size_MHz": 3.13, "highest_NQR_line_MHz": 0.642}, "V2": {"Vzz_1e21_V_per_m2": 1.42, "asymmetry": 0.93, "Vzz_axis": "at 78° to its shortest bond (to O)", "isotope": "51V", "quadrupole_coupling_size_MHz": 1.78, "highest_NQR_line_MHz": 0.347}, "V3": {"Vzz_1e21_V_per_m2": -12.6, "asymmetry": 0.07, "Vzz_axis": "towards a neighbouring O", "isotope": "51V", "quadrupole_coupling_size_MHz": 15.8, "highest_NQR_line_MHz": 3.38}, "V4": {"Vzz_1e21_V_per_m2": -0.79, "asymmetry": 0.57, "Vzz_axis": "at 83° to its shortest bond (to O)", "isotope": "51V", "quadrupole_coupling_size_MHz": 0.993, "highest_NQR_line_MHz": 0.205}, "O1": {"Vzz_1e21_V_per_m2": -1.35, "asymmetry": 0.87, "isotope": "17O", "quadrupole_coupling_size_MHz": 0.838, "highest_NQR_line_MHz": 0.227}, "O2": {"Vzz_1e21_V_per_m2": -0.61, "asymmetry": 0.05, "isotope": "17O", "quadrupole_coupling_size_MHz": 0.378, "highest_NQR_line_MHz": 0.113}, "O3": {"Vzz_1e21_V_per_m2": 0.5, "asymmetry": 0.63, "isotope": "17O", "quadrupole_coupling_size_MHz": 0.308, "highest_NQR_line_MHz": 0.087}, "F1": {"Vzz_1e21_V_per_m2": 10.8, "asymmetry": 0.13}, "F2": {"Vzz_1e21_V_per_m2": 11.0, "asymmetry": 0.12}, "F3": {"Vzz_1e21_V_per_m2": 11.7, "asymmetry": 0.38}, "F4": {"Vzz_1e21_V_per_m2": 12.0, "asymmetry": 0.24}, "F5": {"Vzz_1e21_V_per_m2": 12.9, "asymmetry": 0.09}, "F6": {"Vzz_1e21_V_per_m2": 11.7, "asymmetry": 0.38}, "F7": {"Vzz_1e21_V_per_m2": 10.5, "asymmetry": 0.24}, "F8": {"Vzz_1e21_V_per_m2": 11.0, "asymmetry": 0.12}, "F9": {"Vzz_1e21_V_per_m2": 10.5, "asymmetry": 0.23}}}, "structure": {"cell": {"a": 5.168, "b": 5.282, "c": 8.854, "alpha": 74.16, "beta": 90.03, "gamma": 61.13}, "sites": [["V", "1a", 0, 0, 0], ["V", "1a", 0.2292, 0.4534, 0.748], ["V", "1a", 0.4824, 0.9823, 0.5044], ["V", "1a", 0.7366, 0.5056, 0.2629], ["O", "1a", 0.1441, 0.2164, 0.9248], ["O", "1a", 0.2711, 0.2501, 0.6298], ["O", "1a", 0.6928, 0.7151, 0.3772], ["F", "1a", 0.1657, 0.2303, 0.3263], ["F", "1a", 0.1883, 0.7216, 0.8801], ["F", "1a", 0.2972, 0.7485, 0.5872], ["F", "1a", 0.3136, 0.7106, 0.1774], ["F", "1a", 0.6481, 0.2365, 0.8367], ["F", "1a", 0.6731, 0.2127, 0.4256], ["F", "1a", 0.7763, 0.2222, 0.1374], ["F", "1a", 0.801, 0.7342, 0.6811], ["F", "1a", 0.8101, 0.7375, 0.079]], "relaxed_in": "r²SCAN+U (U = 1 eV on V)", "starting_structure": "a calculated one from the Materials Project"}, "ground_state": {"method": "r²SCAN+U", "program": "dft", "energy_above_hull_meV_per_atom": 1, "magnetic_order": "ferromagnetic", "kind_of_order_is_decided_in_this_method": false}, "notes_on_the_results": {"notes": ["By Löwdin's projections, V1's d orbitals hold 3.05 electrons, and dxy + dx²−y² − (dxz + dyz)/2 − dz² is +0.36, with z along the axis of Vzz; V2's d orbitals hold 3.10 electrons, and dxy + dx²−y² − (dxz + dyz)/2 − dz² is −0.07, with z along the axis of Vzz; V3's d orbitals hold 3.08 electrons, and dxy + dx²−y² − (dxz + dyz)/2 − dz² is −0.77, with z along the axis of Vzz. These counts move charge from anions to cations, so they compare only between sites with like neighbours, and to about 0.03 electron. A positive imbalance makes Vzz more positive, but uneven p orbitals, which aren't counted, often outweigh it.", "Where the asymmetry is near 1, Vzz's sign and axis say little.", "The remaining notes are on the crystal's structure and ground state.", "The magnetic order is undecided, since the lowest states are too close to rank with confidence.", "The electrons with a U may settle in several states, and this is the lowest that a search found in this cell."]}, "run_times": {"this_property": ["r²SCAN+U single point with electric field gradients (16 atoms, 256 k-points, spin-polarised): 72 s on 16 vCPUs (AMD EPYC).", "r²SCAN+U single point (16 atoms, 256 k-points, spin-polarised): 98 s on 16 vCPUs (AMD EPYC).", "Together these used 45 vCPU-minutes."]}}